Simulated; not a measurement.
{"formula": "Ba2HgF8", "space_group": "Immm", "property": "orbital make-up of the electronic states", "method": {"name": "r²SCAN, with Löwdin's projections of the states", "program": "our DFT code", "known_error": "In our tests on 61 crystals, our DFT code and VASP agreed within 0.05 eV on a centre and 1 point on a share nine times in ten, but another choice of orbitals often changes a share by 10 to 60% of itself, and typically moves a centre by 0.1 eV, or by 0.3 for an early metal's d and 0.7 for a metal's p."}, "notes": ["Our DFT code projects the states on free atoms' orbitals, made orthogonal by Löwdin's method, and our own script averages over energy, so counts and shares are approximate.", "A shell's centre is the mean energy of the middle 80% of its filled states, over all its element's atoms, and its marks are the means around their 10% and 90% points. Its count includes its share of the bonds, so a formally empty shell has one too.", "What a shell has below the lowest energy that is counted, as in the 2s bands of N, O and F, is left out, so its count can be short.", "Energies are from the Fermi level, and states are counted down to −12 eV, or −17 for Ba 5p and Hg 5d. A shell may have gaps between its marks, so its centre is a mean and needn't be a level. Weight in a distant band can pull a mark far out, and the centre too.", "Densities of states are of both spins, and are converged to about 5%, except beside narrow peaks and in dips. Those at the Fermi level are averaged over about 0.1 eV, so beside a steep edge they take in its tail.", "The rest of the states lies in shells that aren't named, such as most elements' outer s, or in no orbital, as between the atoms. Most metals' empty p shells aren't projected on, so their neighbours' counts and shares take in part of that weight.", "The empty d shell of Ba is projected on for the shares, and not for the counts.", "The d shell of Ba is wide enough to take in part of the neighbours' states, so its weight at the Fermi level can be too high.", "These states are calculated without spin–orbit coupling, which would split Ba 5p and Hg 5d.", "The remaining notes are on the crystal's structure and ground state.", "Without a U, r²SCAN can turn an insulating oxide or halide with moments into a metal.", "r²SCAN can give a metal moments that are too large, or that the real one lacks, and can choose the wrong order."], "caution": "The crystal's structure or ground state is in some doubt; see the notes after the results.", "structure": {"cell": {"a": 4.66, "b": 5.389, "c": 13.343}, "sites": [["Ba", "4i", 0, 0, 0.3318], ["Hg", "2a", 0, 0, 0], ["F", "4h", 0, 0.257, 0.5], ["F", "4j", 0.5, 0, 0.2259], ["F", "8l", 0, 0.2424, 0.1132]], "relaxed_in": "r²SCAN", "starting_structure": "a calculated one from the Alexandria database"}, "values": {"filled_shells": {"Ba 5p": {"electrons_per_atom": 5.9, "centre_eV": -9.04, "lower_mark_eV": -9.3, "upper_mark_eV": -7.6}, "Hg 5d": {"electrons_per_atom": 9.3, "centre_eV": -6.1, "lower_mark_eV": -7.6, "upper_mark_eV": -2.7}, "F 2p": {"electrons_per_atom": 5.7, "centre_eV": -2.18, "lower_mark_eV": -5.0, "upper_mark_eV": -0.9}}, "states_at_the_fermi_level_per_eV_per_atom": null, "mean_states_per_eV_per_atom_in_ranges_from_the_fermi_level": {"−1.5 to 0 eV": 1.2, "−0.3 to 0 eV": 0.18, "0 to 0.3 eV": null, "0 to 1.5 eV": 0.12}, "shares_at_the_fermi_level_percent": {"F 2p": 77, "Hg 5d": 21, "the rest": 1}, "states_at_the_fermi_level_per_eV_per_atom_of_its_element": null}, "ground_state": {"method": "r²SCAN", "program": "our DFT code", "energy_above_hull_meV_per_atom": 7, "magnetic_order": "ferrimagnetic", "kind_of_order_is_decided_in_this_method": false}, "notes_on_the_results": {"notes": ["No value is given for the states at the Fermi level, since the states vary too steeply with energy there for an average to describe them.", "No mean is given from 0 to 0.3 eV, since so many states lie near the range's far end that the table's steps of 0.05 eV, with a slight error in the Fermi level, could change it by over a tenth.", "Within 1.5 eV of the Fermi level the density of states, per eV and atom and averaged over about 0.1 eV, is highest (2.54) at −1.30 eV. It stays above half of that from −1.63 to −0.83 eV, which reaches beyond those 1.5 eV. Within 1.5 eV of the Fermi level it is lowest (0.000) at the upper end of that range.", "The remaining notes are on the crystal's structure and ground state.", "The magnetic order is undecided, since a rougher run with opposed spins, which are slight within the atomic spheres, ended near or below parallel spins and wasn't followed up."]}, "run_times": {"this_property": ["Our DFT code, r²SCAN single point with density of states, 2 runs (11 atoms, 8×8×8 k-mesh, 15×15×15 k-mesh for the density of states, spin-polarised): 63 s to 2.7 min each on 16 vCPUs (Intel Xeon).", "Of these, the runs added for the analysis of the shells (methods run: r²SCAN) used 17 vCPU-minutes.", "Of these, the runs added for the analysis of the Fermi level (methods run: r²SCAN) used 43 vCPU-minutes.", "A calculation may also rest on runs that weren't added for it."]}}